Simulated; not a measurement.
{"title": "Diffusion of Be through Ru, by vacancies", "series": ["Be in elemental metals, on the host's site", "Guests in Ru, on the host's site"], "method": "Plane-wave PAW DFT in our DFT code, in a neutral periodic cell of the ideal crystal, of fixed size, at 0 K, with no zero-point energy or spin–orbit coupling. The learned potential PET-OMat-S 1.0 proposed starting structures, and gives none of the values. r²SCAN relaxed them with quicker settings: a 3×3×2 k-mesh, a smearing of 0.2 eV, coarser grids, larger cores for a host's late metals, and plane waves that fade out around 390 eV. r²SCAN's energies are single points at those structures, on a 6×6×5 mesh (interpolated from a coarser one) with that cutoff at 450 eV and a search for lower electronic and magnetic states, and are extrapolated from a smearing of 0.1 eV to none. PBEsol, RPBE and optB86b-vdW gave single points on the coarse mesh, with spin only where r²SCAN has moments and with those structures stretched to each one's own lattice, and take r²SCAN's correction for the mesh.", "search": "The potential found 7 forms and tried 27 paths between them. r²SCAN then made 8 relaxations, screened the saddles that could matter by single points, and made 3 climbing-image elastic bands, from bent starts. No saddle's vibrations were calculated. The search allows one vacancy, within 4.8 Å of the guest, and at most one host atom on a wrong site, so it leaves out clusters of vacancies. This is diffusion through the perfect lattice, while in a real film grain boundaries are often much faster.", "definitions": "The migration barrier is the highest saddle of the lowest path found on which the guest can travel without end, over the defect's lowest form. The pair has to travel as a whole, so the vacancy must also get round the guest, or leave it and come back. A binding energy is positive where the two attract. The activation energies are the highest saddle over the lone guest on its site, with and without the cost of making the vacancy, and hold at low temperature while few guests are paired. But where a vacancy costs less than the binding energy, most guests on these sites are paired in equilibrium, so the one with equilibrium vacancies counts from the pair, and equals the migration barrier. Clusters aren't allowed for. A guest that prefers another sort of site has to pay that difference too. A removed host atom joins the host. A relaxation volume is by how much the defect would swell the crystal at a fixed shape (which the bulk modulus also assumes), and directions are on the conventional cell's three axes.", "known_errors": "Against measurements, the main method's activation energies were 7% off on average (0.23 eV, and at worst 32% too low, for Pt in Pt) for self-diffusion in 9 metals, and 6% off on average (0.22 eV, and at worst 17% too high, for Al in Zr) for 14 solutes in Ni, W, Ti and Zr. Differences between guests in one host were off by 0.28 eV, which is 74% of their mean size, and 10 of the 11 over 0.3 eV had the right sign. That misses our mark for the differences. The barrier wasn't checked apart from the other terms. In tests, a final mesh 1.6 times as dense moved 9 barriers by 0.01 eV on average (0.4% of their size, and 0.03 eV at most), and 21 vacancies' formation energies by 0.03 eV on average (1.4% of their size, and 0.13 eV at most). Cells of twice the size moved 14 barriers by 0.09 eV on average (3.0% of their size, and 0.39 eV at most), and 12 vacancies' formation energies by 0.07 eV on average (2.3% of their size, and 0.29 eV at most). VASP in our DFT code's place moved 7 barriers by 0.01 eV on average (0.3% of their size, and 0.02 eV at most), and 4 vacancies' formation energies by 0.01 eV on average (0.3% of their size, and 0.02 eV at most). The search can miss a lower path or form. Of 53 routes that a test searched again, twice as hard and with other potentials, 4 ended with a saddle or a resting form over 0.1 eV lower, and 2 with one that much higher, by up to 23% of the barrier. Binding energies are less sure in proportion. The denser mesh moved 7 of them by 0.03 eV on average (9% of their size, and 0.06 eV at most), and the larger cells moved 10 by 0.04 eV (10%, and 0.14 eV at most).", "host": {"name": "Ru", "structure": "hexagonal close-packed", "space_group": "P6_3/mmc (194)", "r²SCAN lattice constants, Å": [2.704, 2.704, 4.263], "r²SCAN bulk modulus, GPa": 338, "supercell": "96 sites, at least 10.82 Å from their images"}, "values": {"migration barrier, eV": {"r²SCAN": 1.63, "PBEsol": 1.7, "RPBE": 1.49, "optB86b-vdW": 1.58}, "vacancy's formation energy, eV": {"r²SCAN": 2.82, "PBEsol": 3.04, "RPBE": 2.65, "optB86b-vdW": 2.93}, "activation energy with equilibrium vacancies, eV": {"r²SCAN": 4.27, "PBEsol": 4.55, "RPBE": 3.97, "optB86b-vdW": 4.33}, "binding energy of the lowest pair, eV": {"r²SCAN": 0.17, "PBEsol": 0.19, "RPBE": 0.17, "optB86b-vdW": 0.19}, "activation energy at a fixed concentration of vacancies, eV": {"r²SCAN": 1.46, "PBEsol": 1.51, "RPBE": 1.32, "optB86b-vdW": 1.4}, "r²SCAN binding energy of a pair 4.65 Å apart, partly with the quicker settings, eV": 0.05, "the path's highest hop that moves the guest": {"in which": "the guest moves 2.77 Å", "its top over the lowest pair, eV": {"r²SCAN": 0.67, "PBEsol": 0.71, "RPBE": 0.65, "optB86b-vdW": 0.64}}, "directions": "That barrier is for travel in all three dimensions.", "agreement": "r²SCAN, PBEsol, RPBE and optB86b-vdW put the migration barrier from 1.49 to 1.70 eV, a spread of 13% of r²SCAN's value."}, "rates": {"about": "Each is log₁₀ of a rate in s⁻¹, as ν exp(−E/kT) with that functional's energy. ν is 3.6 THz, the frequency in a sine-shaped well of the limiting hop's r²SCAN height, length and mass. That leaves out the entropy and the number of equivalent hops, which can add two or more decades, and an error of 0.1 eV is 0.75 decades at 400 °C.", "one pair's passages over the highest saddle": {"100 °C": {"r²SCAN": -9.5, "PBEsol": -10.5, "RPBE": -7.6, "optB86b-vdW": -8.8}, "400 °C": {"r²SCAN": 0.4, "PBEsol": -0.2, "RPBE": 1.4, "optB86b-vdW": 0.7}, "800 °C": {"r²SCAN": 4.9, "PBEsol": 4.6, "RPBE": 5.6, "optB86b-vdW": 5.1}}, "one guest atom's, with equilibrium vacancies": {"100 °C": {"r²SCAN": -45.2, "PBEsol": -49.0, "RPBE": -41.0, "optB86b-vdW": -45.9}, "400 °C": {"r²SCAN": -19.4, "PBEsol": -21.5, "RPBE": -17.2, "optB86b-vdW": -19.9}, "800 °C": {"r²SCAN": -7.5, "PBEsol": -8.8, "RPBE": -6.1, "optB86b-vdW": -7.8}}}, "the lowest form, in r²SCAN": {"form": "The guest is on a site of Ru, 0.07 Å from its centre. Empty site: Ru (2.7 Å from the guest).", "guest's nearest atoms' distances, Å": {"Ru": [2.58, 2.58, 2.62, 2.63, 2.63, 2.66, 2.67, 2.68, 2.68, 2.69, 2.69]}, "guest's Bader charge, e": 1.39, "guest's Bader volume, Å³": 3.4, "guest's moment, μB": 0.0, "relaxation volume, Å³": -7.0, "atoms around the guest (x y z from it, Å)": "Ru 0.03 1.52 -2.09; Ru -1.30 -0.79 -2.09; Ru 1.37 -0.79 -2.09; Ru 0.05 1.48 2.17; Ru -1.26 -0.78 2.17; Ru -1.32 2.31 0.05; Ru -2.67 -0.02 0.04; Ru 1.38 2.30 0.07; Ru -1.30 -2.35 0.07; Ru 2.69 -0.05 0.07; Ru 1.39 -2.31 0.07"}, "the highest saddle, in r²SCAN": {"on a hop in which": "an atom of Ru moves 2.55 Å", "that atom's nearest atoms' distances, Å": {"Be": [2.34], "Ru": [2.39, 2.5, 2.63, 2.73, 2.78, 3.02]}, "guest's nearest atoms' distances, Å": {"Ru": [2.34, 2.44, 2.45, 2.47, 2.48, 2.59, 2.64, 2.66, 2.68, 2.76, 3.03]}, "guest's Bader charge, e": 1.49, "guest's Bader volume, Å³": 2.5, "guest's moment, μB": 0.0, "relaxation volume, Å³": -6.2, "atoms around the guest (x y z from it, Å)": "Ru 2.05 -0.41 1.06; Ru -1.06 -0.89 -2.01; Ru -2.45 -0.11 0.13; Ru -1.06 2.23 0.14; Ru 0.31 1.44 -2.00; Ru -0.98 -0.88 2.23; Ru 0.35 1.39 2.22; Ru 1.66 -0.84 -1.90; Ru -1.05 -2.46 0.14; Ru 1.67 2.19 0.15; Ru 1.62 -2.55 0.09; Ru -2.40 1.45 -2.00"}, "path": {"about": "Energies here are r²SCAN's with the quicker settings, over form A, which is the lowest with the final ones. These hops can be repeated without end, and each round advances the guest by 2.13 Å along [0 0 1] on average.", "forms": {"A": {"energy, eV": 0.0, "form": "The guest is on a site of Ru, 0.07 Å from its centre. Empty site: Ru (2.7 Å from the guest)."}, "B": {"energy, eV": 0.09, "form": "The guest is on a site of Ru, 0.09 Å from its centre. Empty site: Ru (2.8 Å from the guest)."}}, "hops": [{"from": "A", "to": "B", "in which": "an atom of Ru moves 2.55 Å", "top, eV": 1.74}, {"from": "B", "to": "A", "in which": "an atom of Ru moves 2.55 Å", "top, eV": 1.74}, {"from": "A", "to": "A", "in which": "the guest moves 2.77 Å", "top, eV": 0.68}]}, "run_times": ["r²SCAN relaxation of the perfect supercell, in our DFT code (96 atoms): 94 s on 16 vCPUs (AMD EPYC).", "r²SCAN single points at the full cutoff, on the fine mesh with a search for lower electronic states, and on the coarse mesh, in our DFT code, 2 runs (95 to 96 atoms): 882 to 1,475 s each on 16 vCPUs (AMD EPYC).", "single points in PBEsol, RPBE, optB86b-vdW, in our DFT code, 2 runs (95 to 96 atoms): 179 to 190 s each on 8 vCPUs (AMD EPYC).", "relaxations of a reference crystal or molecule in each functional, in our DFT code, 4 runs (2 atoms): 6 to 18 s each on 8 vCPUs (AMD EPYC, Intel Xeon).", "a search for forms and paths with the learned potential PET-OMat-S 1.0, which only proposes structures (95 atoms): 201 s on 8 vCPUs (AMD EPYC).", "a stretch of the search for the lowest path, which is many r²SCAN relaxations and elastic bands, in our DFT code (95 atoms): 89 s on one H100.", "r²SCAN single points at the full cutoff, on the fine mesh with a search for lower electronic states, and on the coarse mesh, in our DFT code, 6 runs (95 to 96 atoms): 40 to 66 s each on one H100.", "single points in PBEsol, RPBE, optB86b-vdW, in our DFT code, 2 runs (95 to 96 atoms): 11 to 35 s each on one H100.", "a search for single sites' forms with the learned potential PET-OMat-S 1.0, which only proposes structures, 2 runs (95 to 96 atoms): 40 to 113 s each on 4 vCPUs (AMD EPYC, Intel Xeon).", "r²SCAN relaxations of one site, in our DFT code, 2 runs (95 to 96 atoms): 80 to 89 s each on 8 vCPUs (AMD EPYC)."]}